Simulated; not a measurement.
{"formula": "Zn2In3Ga7", "space_group": "P2/m", "property": "Bader charges", "method": {"name": "r²SCAN, with Bader's analysis of the density", "program": "our DFT code", "known_error": "In our tests on over 100 crystals, our DFT code's and VASP's mean charges of an element differed by 0.01 e in the median, and by about 0.3 e at most, in perchlorates, where our DFT code's match a calculation with all the electrons."}, "notes": ["Sites are numbered by element in the order of the structure's list, and are given only where an element's atoms differ by 0.05 e or more.", "A Bader charge is not an oxidation state: in a salt it's usually smaller, and in an alloy it also counts how the atoms share the space.", "Our own script averages the atoms' charges, and gives any maximum of the density on a bond between two like atoms of a non-metal or metalloid to those atoms.", "Electrons between the atoms, as in an electride, count as an atom's unless the density has a maximum there."], "caution": "The crystal's structure or ground state is in some doubt; see the notes after the results.", "values": {"mean_charges_e": {"Zn": -0.1, "In": 0.26, "Ga": -0.08}, "charges_of_unlike_sites_e": {"In1": 0.16, "In2": 0.31, "Ga1": -0.14, "Ga2": -0.16, "Ga3": -0.07, "Ga4": 0.01}, "mean_basin_volumes_Å3": {"Zn": 16.6, "In": 23.7, "Ga": 19.9}}, "structure": {"cell": {"a": 4.16, "b": 3.962, "c": 14.787, "beta": 87.09}, "sites": [["Zn", "2m", 0.2853, 0, 0.2849], ["In", "1a", 0, 0, 0], ["In", "2n", 0.2279, 0.5, 0.6326], ["Ga", "1e", 0.5, 0.5, 0], ["Ga", "2m", 0.2588, 0, 0.4524], ["Ga", "2m", 0.2082, 0, 0.8183], ["Ga", "2n", 0.2752, 0.5, 0.1667]], "relaxed_in": "r²SCAN", "starting_structure": "a calculated one from the Alexandria database"}, "ground_state": {"method": "r²SCAN", "program": "our DFT code", "energy_above_hull_meV_per_atom": 104, "magnetic_order": "none"}, "notes_on_the_results": {"notes": ["The remaining notes are on the crystal's structure and ground state.", "The crystal's relaxation moved far from the starting structure."]}, "run_times": {"this_property": ["Our DFT code, r²SCAN single point with Bader charges (12 atoms, 396 k-points): 32 s on 16 vCPUs (Intel Xeon)."]}}